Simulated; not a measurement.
{"formula": "La2InO2", "space_group": "I4/mmm", "property": "magnetic ground state among collinear orders", "method": {"name": "r²SCAN", "program": "our DFT code", "known_error": "On insulators without a U in our tests, it told rightly whether a magnet has a net moment or is an antiferromagnet in 124 of 135, missed measured ordered moments by 0.4 μB on average, and gave an order to 9 of 22 that really have none. Its competing phases and elements may have used any of our builds. Put on one zero, their energies agreed within 0.13 meV per atom in nine of ten, but about one magnetic run in fifty ended in another state."}, "notes": ["The moments are spins alone, and a site's is that within a sphere whose radius is about 0.4 of its atom's shortest bond."], "caution": "Some of these results are doubtful; see the notes after them.", "structure": {"cell": {"a": 4.119, "c": 14.016}, "sites": [["La", "4e", 0, 0, 0.3352], ["In", "2a", 0, 0, 0], ["O", "4d", 0, 0.5, 0.25]], "relaxed_in": "r²SCAN", "starting_structure": "a calculated one from the Alexandria database"}, "values": {"magnetic_order": "antiferromagnetic", "kind_of_order_is_decided_in_this_method": true, "net_moment_μB_per_formula_unit": 0.0, "site_moments_μB": {"In": [0.65, -0.65]}, "list_of_orders": [{"order": "the ground state's order (spins opposed in all of the In–In pairs at 4.11 Å and half at 7.63 Å)", "energy_meV_per_magnetic_atom": -35}, {"order": "spins opposed in half of the In–In pairs at 4.11 Å and half at 7.63 Å (0.5 μB on In)", "energy_meV_per_magnetic_atom": -10.7}, {"order": "spins opposed in none of the In–In pairs at 4.11 Å and all at 7.63 Å (0.4 μB on In)", "energy_meV_per_magnetic_atom": -3.1}, {"order": "parallel spins (0.4 μB on In)", "energy_meV_per_magnetic_atom": 0}]}, "ground_state": {"method": "r²SCAN", "program": "our DFT code", "energy_above_hull_meV_per_atom": 20}, "repeats": [{"of": "relaxation and ground state", "report": ["VASP relaxed La₂InO₂ again in r²SCAN, from our DFT code's structure but with its own starting spins, with VASP's own PAW files and energies of the elements. Our DFT code's values are in brackets.", "It has space group I4/mmm, with a = 4.113 Å (4.119 Å), c = 14.021 Å (14.016 Å), and no atom shifted by more than 0.001 Å within the cell.", "Formation energy: −2.679 eV per atom (−2.662).", "Volume: 23.71 Å³ per atom (23.78).", "Gap: 0.10 eV (0.19).", "Net moment: 0.00 μB per formula unit (0.00).", "Largest site moment: 0.58 μB (0.65).", "Magnetism: antiferromagnetic, with no net moment. Spins are opposed in all of the In–In pairs at 4.11 Å and in none at 5.82 Å. The spins form alternating (110) layers, 2.9 Å apart. The moments within atomic spheres, whose radii are about 0.4 of each atom's shortest bond and so grow with it, are In ±0.58 μB.", "This is the lowest state found from five collinear starts. On the structure relaxed from parallel spins, rougher runs with fewer k-points give the states these energies in meV per In, by the share of In–In pairs that are opposed: this order (all at 4.10 Å and half at 7.62 Å), −43; half at 4.10 Å and half at 7.62 Å (0.5 μB on In), −10.7; none at 4.10 Å and all at 7.62 Å (0.4 μB on In), −1.1; parallel (0.4 μB on In), 0. With each relaxed and with the full k-points, this state lies 56 meV per In below parallel spins. The list leaves out the state without moments, which lies at +189."], "run_times": {"this_calculation": ["VASP, r²SCAN single point, 8 runs: from 1.9 min (5 atoms, 243 k-points, light settings) to 15 min (10 atoms, 128 k-points, spin-polarised, light settings) on 4 vCPUs (AMD EPYC), summing to 61 min.", "VASP, r²SCAN single point, 2 runs (10 atoms, spin-polarised): 6.2 min (96 k-points) and 10 min (144 k-points, light settings) on 16 vCPUs (AMD EPYC).", "The learned potential PET-OMat, finite-difference Hessian to precondition DFT's relaxation, 3 runs: from 7 s (10 atoms) to 10 s (5 atoms) on 4 vCPUs (AMD EPYC), summing to 25 s.", "VASP, r²SCAN relaxation (5 atoms, 147 k-points, spin-polarised, 4 steps): 11 min on 4 vCPUs (AMD EPYC).", "VASP, r²SCAN relaxation, 2 runs (10 atoms, spin-polarised): 19 min (96 k-points, 3 steps) and 31 min (48 k-points, 4 steps) on 16 vCPUs.", "VASP, r²SCAN single point with band energies (10 atoms, 96 k-points, bands at 161 k-points, spin-polarised): 32 min on 16 vCPUs (AMD EPYC).", "Together these used 31 vCPU-hours."]}}], "notes_on_the_results": {"notes": ["By their coarse meshes of k-points, the list's energies can be several meV off.", "Spins are opposed in all of the In–In pairs at 4.12 Å and in none at 5.83 Å. The spins form alternating (110) layers, 2.9 Å apart.", "This is the lowest state found from five collinear starts. The list's distances and energies, per In, are from rougher runs with fewer k-points, on the structure relaxed from parallel spins. With the two compared states relaxed and with the full k-points, this state lies 32 meV per In below parallel spins. The list leaves out the state without moments, which lies at +202.", "In r²SCAN, a gap as narrow as this crystal's is often half the real one, or less."]}}